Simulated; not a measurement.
{"formula": "MnInCrO4", "space_group": "Imma", "property": "relaxed structure and formation energy", "method": {"name": "r²SCAN+U (U = 1.7 eV on Mn and 1 eV on Cr)", "program": "dft", "known_error": "On oxides and halides with a U in our tests, it missed measured formation enthalpies by 0.03 eV per atom and volumes by 1% on average. Its competing phases and elements may have used any of our builds. Put on one zero, their energies agreed within 0.13 meV per atom in nine of ten, but about one magnetic run in fifty ended in another state."}, "notes": ["A learned potential took the relaxation's first steps, and DFT finished it. No distortion of lower symmetry was looked for, except any that an order of spins or orbitals brings, so the crystal may be unstable against one.", "The hull is built from a list of measured and predicted phases of these elements, in the same method. Most of those were relaxed by a learned potential and then loosely by DFT, which in a few left the potential's cell as it was.", "The energies of the metals with a U, and of O₂, F₂ and Cl₂, each have a shift that is fitted to measured formation enthalpies.", "A label such as O1 counts that element's sites, in the structure's order.", "The formation energy is relative to Mn's fitted energy, tetragonal In, Cr's fitted energy and O₂'s fitted energy.", "Our list of phases has no other structure of this formula, so none was compared.", "Its gap is called direct or indirect in the zone of the magnetic cell, which is twice as large as the crystal's primitive cell and folds its bands.", "In our tests on oxides, the gap in r²SCAN with a U missed measured ones by 0.5 eV on average, and was about as often too wide as too narrow.", "r²SCAN+U can choose the wrong magnetic order, or give one to a crystal that really has none."], "structure": {"cell": {"a": 6.075, "b": 6.29, "c": 8.777}, "sites": [["Mn", "4e", 0, 0.25, 0.6263], ["In", "4a", 0, 0, 0], ["Cr", "4c", 0.25, 0.25, 0.25], ["O", "8h", 0, 0.0344, 0.247], ["O", "8i", 0.2393, 0.25, 0.021]], "relaxed_in": "r²SCAN+U (U = 1.7 eV on Mn and 1 eV on Cr)", "before_relaxation": {"source": "a calculated one from the Alexandria database", "space_group": "Imma", "cell": {"a": 6.191, "b": 6.369, "c": 8.923}, "sites": [["Mn", "4e", 0, 0.25, 0.6252], ["In", "4a", 0, 0, 0], ["Cr", "4c", 0.25, 0.25, 0.25], ["O", "8h", 0, 0.0331, 0.2465], ["O", "8i", 0.2386, 0.25, 0.0203]]}}, "values": {"formation_energy_eV_per_atom": -2.109, "energy_above_hull_meV_per_atom": 36, "band_gap_eV": 2.4, "gap_is_direct": false, "least_direct_gap_eV": 2.5, "density_g_per_cm3": 5.66, "volume_Å3_per_atom": 11.98, "magnetic_order": "antiferromagnetic", "kind_of_order_is_decided_in_this_method": true, "net_moment_μB_per_formula_unit": 0.0, "dimensions_of_bonding": 3, "is_polar": false, "nearest_neighbours_Å": {"Cr–O": 2.01, "Mn–O": 2.04, "In–O": 2.15}, "neighbours": {"Mn": "4 O (2 at 2.04 and 2 at 2.11 Å) [MnO₄ tetrahedron, angles 102 to 116°]", "In": "6 O (4 at 2.15 and 2 at 2.18 Å) [InO₆ octahedron, angles 81 to 99°]", "Cr": "6 O (2 at 2.01 and 4 at 2.04 Å) [CrO₆ octahedron, angles 84 to 96°]", "O1": "2 Cr at 2.04 Å, 1 Mn at 2.11 Å and 1 In at 2.18 Å", "O2": "1 Cr at 2.01 Å, 1 Mn at 2.04 Å and 2 In at 2.15 Å"}, "shortest_distances_of_other_pairs_Å": {"Cr–Cr": 3.04, "In–Cr": 3.1, "In–In": 3.15, "Mn–In": 3.6, "Mn–Cr": 3.64, "Mn–Mn": 3.73}, "lowest_mixture_of_other_formulas": [{"formula": "MnCr2O4", "space_group": "Fd-3m", "share_of_atoms": 0.5, "formation_energy_eV_per_atom": -2.337, "structure_is_from": "the Materials Project"}, {"formula": "MnIn2O4", "space_group": "Fd-3m", "share_of_atoms": 0.5, "formation_energy_eV_per_atom": -1.954, "structure_is_from": "the Materials Project"}], "energy_above_that_mixture_meV_per_atom": 36}, "notes_on_the_results": {"notes": ["Through its 4 O, Mn shares corners with 6 In and 6 Cr. Through its 6 O, In shares edges with 2 In and 4 Cr, and corners with 6 Mn. Through its 6 O, Cr shares edges with 4 In and 2 Cr, and corners with 6 Mn.", "Occupations of the d shells' natural orbitals, out of 1 for each spin, with U = 1 eV on Cr and 1.7 eV on Mn: Mn, majority 1.00 × 2, 0.99 × 2, 0.98 and minority 0.08, 0.07, 0.06, 0.03 × 2; Cr, majority 0.99 × 2, 0.98, 0.31, 0.30 and minority 0.24, 0.23, 0.09, 0.08 × 2."]}, "run_times": {"relaxation_and_ground_state": ["The learned potential PET-OMat, first guess at the structure, which DFT may not use (14 atoms): 12 s on 4 vCPUs (AMD EPYC).", "r²SCAN+U single point, 10 runs (spin-polarised): from 12 s (14 atoms, 72 k-points, light settings) to 31 s (28 atoms, 36 k-points, light settings) on 4 vCPUs (AMD EPYC), summing to 3.4 min.", "r²SCAN+U single point, 10 runs (spin-polarised): from 10 s (14 atoms, 6×6×6 k-mesh) to 26 s (28 atoms, 32 k-points, light settings) on 16 vCPUs (AMD EPYC), summing to 2.5 min.", "r²SCAN+U relaxation, 3 runs (spin-polarised, 5 steps): from 12 s (14 atoms, 4×4×4 k-mesh) to 20 s (14 atoms, 6×6×6 k-mesh) on 16 vCPUs (AMD EPYC), summing to 48 s.", "r²SCAN+U single point with band energies, 2 runs (28 atoms, 108 k-points, spin-polarised): 34 s (bands at 21 k-points) and 48 s (bands at 78 k-points) on 16 vCPUs (AMD EPYC).", "Together these used 88 vCPU-minutes."]}}